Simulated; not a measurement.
{"title": "Ca dissolved in Au", "series": ["Ca in elemental metals, on the host's site", "Guests in Au, on the host's site"], "method": "Plane-wave PAW DFT in our DFT code, in a neutral periodic cell of the ideal crystal, of fixed size, at 0 K, with no zero-point energy or spin–orbit coupling. The learned potential PET-MAD-S 1.6 proposed starting structures, and gives none of the values. r²SCAN relaxed them with quicker settings: a 2×2×2 k-mesh, a smearing of 0.2 eV, coarser grids, larger cores for a host's late metals, and plane waves that fade out around 390 eV. r²SCAN's energies are single points at those structures, on a 6×6×6 mesh (interpolated from a coarser one) with that cutoff at 450 eV and a search for lower electronic and magnetic states, and are extrapolated from a smearing of 0.1 eV to none. PBEsol, RPBE and optB86b-vdW gave single points on the coarse mesh, with spin only where r²SCAN has moments and with those structures stretched to each one's own lattice, and take r²SCAN's correction for the mesh.", "definitions": "A solution energy is that of putting one guest atom in the crystal, and is positive where that costs energy. The guest comes from face-centred cubic Ca. A removed host atom joins the host. A relaxation volume is by how much the defect would swell a free crystal, from the cell's pressure. The strain energy is roughly what that swelling would take off the solution energy, and hasn't been taken off. A route's highest saddle includes the making of any vacancy, and so is its activation energy in equilibrium, along its easiest direction. Routes and sites that aren't listed aren't compared, and may be lower.", "known_errors": "These solution energies haven't been checked against measurements. In metals, solutes' activation energies by vacancies were on average 6% off the measured ones, and their differences 74%. That misses our mark for the differences. In tests, a final mesh 1.6 times as dense moved 9 solution energies by 0.03 eV on average (0.9% of their size, and 0.06 eV at most). Cells of twice the size moved 15 solution energies by 0.05 eV on average (1.4% of their size, and 0.19 eV at most). VASP in our DFT code's place moved 9 solution energies by 0.01 eV on average (0.3% of their size, and 0.03 eV at most).", "host": {"name": "Au", "structure": "face-centred cubic", "space_group": "Fm-3m (225)", "r²SCAN lattice constants, Å": [4.125, 4.125, 4.125], "r²SCAN bulk modulus, GPa": 154, "supercell": "108 sites, at least 12.37 Å from their images"}, "sites": {"on the Au site": {"solution energy, eV": {"r²SCAN": -2.05, "PBEsol": -1.99, "RPBE": -1.88, "optB86b-vdW": -2.14}, "agreement": "r²SCAN, PBEsol, RPBE and optB86b-vdW put it from -2.14 to -1.88 eV, a spread of 13% of r²SCAN's value.", "in r²SCAN": {"guest's nearest atoms' distances, Å": {"Au": [2.96, 2.96, 2.96, 2.96, 2.96, 2.96, 2.96, 2.96, 2.96, 2.96, 2.96, 2.96]}, "guest's Bader charge, e": 1.39, "guest's Bader volume, Å³": 11.3, "guest's moment, μB": 0.0, "relaxation volume, Å³": 7.1, "those distances in the perfect crystal, Å": {"Au": [2.92, 2.92, 2.92, 2.92, 2.92, 2.92, 2.92, 2.92, 2.92, 2.92, 2.92, 2.92]}, "guest's distance from the site, Å": 0.0, "largest move of a host atom, Å": 0.04, "strain energy of the fixed cell, eV": 0.01, "atoms around the guest (x y z from it, Å)": "Au -2.09 -2.09 0.00; Au -2.09 0.00 2.09; Au 0.00 -2.09 2.09; Au 0.00 2.09 2.09; Au -2.09 0.00 -2.09; Au 2.09 -2.09 0.00; Au 2.09 0.00 2.09; Au 0.00 -2.09 -2.09; Au -2.09 2.09 0.00; Au 0.00 2.09 -2.09; Au 2.09 0.00 -2.09; Au 2.09 2.09 0.00"}}}, "compared": {"each route's highest saddle over the guest on its lowest site, eV": {"by vacancies": {"r²SCAN": 0.76, "PBEsol": 1.15, "RPBE": 0.59, "optB86b-vdW": 1.02}}}, "run_times": ["r²SCAN relaxation of the perfect supercell, in our DFT code (108 atoms): 112 s on 16 vCPUs (AMD EPYC).", "r²SCAN single points at the full cutoff, on the fine mesh with a search for lower electronic states, and on the coarse mesh, in our DFT code, 2 runs (108 atoms): 39 to 51 s each on one H100.", "single points in PBEsol, RPBE, optB86b-vdW, in our DFT code, 2 runs (108 atoms): 11 to 16 s each on one H100.", "relaxations of a reference crystal or molecule in each functional, in our DFT code, 4 runs (1 to 4 atoms): 12 to 19 s each on 8 vCPUs (AMD EPYC, Intel Xeon, Intel Xeon 6975P-C).", "a search for single sites' forms with the learned potential PET-MAD-S 1.6, which only proposes structures (108 atoms): 71 s on 4 vCPUs (AMD EPYC).", "r²SCAN relaxations of one site, in our DFT code (108 atoms): 124 s on 8 vCPUs (AMD EPYC 9755)."]}